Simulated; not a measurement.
{"material": "amorphous SiO₂/largely crystalline HfO₂ with an oxide layer of 50% Be and 50% Mg", "family": "dipole layers between amorphous silica and largely crystalline hafnia", "design": {"dopant": "Mg", "codopant": "Be", "share": 50}, "added_cations_1e14_per_cm2": {"Be": 3.63, "Mg": 3.63}, "method": "Learned potentials made this structure. NEP89 quenched the two films, and PET-MAD relaxed them, and then, with every mass set to 25 u, melted the middle of the stack at 5000 K, held it at 3200 K for 4.5 ps, cooled it to 1400 K in 9 ps and then to 100 K, and relaxed it. r²SCAN at 500 eV (PAW, Γ point, dipole correction) then relaxed it for up to 12 steps, towards 0.12 eV/Å. Atoms tagged 0 stayed where the potentials put them, and those tagged 2 moved as one body. The undoped stacks' and crystalline oxides' values were calculated beforehand in the DFT code, with the same PAW files. A threshold shift is the vacuum step of a blank, which is the same stack with a layer of HfO₂, less this stack's.", "check_against_measurements": "This method missed its check: for six elements, differences between mean shifts were 0.32 V off, where 0.25 was allowed and predicting no change gives 0.44. That supports a large change's direction, and not its size. The other quantities are unchecked. No measured shift was compared for Be.", "limits": "There is no silicon channel, gate metal or fixed charge, and the layer was put at the interface by hand. The potentials have no explicit long-range electrostatics. PET-MAD's energies favour large dipoles more than r²SCAN's do, so it probably exaggerates differences between layers. The slab's free faces can set its gap. The melt's height is fixed by an assumed volume for each oxide, which the added thickness mostly repeats.", "note": "This is one small glass. Its step scatters from glass to glass by 0.6 to 1.2 V, depending on the layer, so only the mean of many is a prediction. A state's shares are as the DFT code divides it among the atoms, and another division would give other shares.", "zero_of_the_shifts": "The blank only adds HfO₂ to HfO₂, which should shift nothing, yet its vacuum step lies 0.26 ± 0.05 V from that of the stack with no layer, for an unknown cause. So the zero of these shifts is unsure by about that much, and those from the blank were mostly more negative than the measured ones. This layer's mean shift is negative from the blank and positive from the stack with no layer, so the calculation doesn't show which way it moves a threshold.", "threshold_shift_of_all_cells_V": {"mean": -0.134, "standard_error": 0.073, "cells": 125, "mean_from_the_stack_with_no_layer": 0.137}, "r2SCAN": {"vacuum_step_hafnia_less_silica_eV": -2.161, "slab_gap_eV": 3.227, "highest_filled_state_shares": {"O": 0.93, "Si": 0.05, "Hf": 0.0, "Be": 0.01, "Mg": 0.01}, "lowest_empty_state_shares": {"O": 0.44, "Si": 0.0, "Hf": 0.55, "Be": 0.0, "Mg": 0.0}, "threshold_shift_V": 1.394, "largest_force_left_eV_per_angstrom": 0.099, "dopants": {"Be": {"effective_coordination_number": 3.44, "oxygen_bond_angstrom": 1.593, "share_of_its_oxygens_on_Si": 0.64, "share_of_its_oxygens_on_Hf": 0.5}, "Mg": {"effective_coordination_number": 4.1, "oxygen_bond_angstrom": 2.053, "share_of_its_oxygens_on_Si": 0.56, "share_of_its_oxygens_on_Hf": 0.56}}, "Si_O_Si_bridges": 38, "oxygens_on_one_Si": 19, "O_O_bonds": 0}, "structure_from_the_learned_potentials": {"cell_angstrom": [10.5, 10.5, 28.0], "elements": "O Si Si O O Si Si O O Si O O O O O O Si Si O O O O O Si O O O O O Si O O Si Si Si O O O O O Si O Si O O Si O Si O O O O O O Si Si Si O Si O Si O O O O O Si Si Si O O O O O Hf O O O O O Hf O Hf O Hf O O O O Hf O O O O O Hf O Hf Hf O Hf O O Hf Hf O O O O Hf O O Hf O O Hf Hf O Hf Hf O Hf Hf O O O Hf O O O O Hf O Hf O O Hf Hf O O O O O O O O O O Be Be O Be O Mg Be Mg O Mg Mg O", "tags": "1000100101101101111100110000111110100111001011001001100111001011001001112222122121212212112222211222212112121122122112121111112121122112221111111111111111111111", "positions_angstrom": [[4.37, 2.25, 12.676], [0.858, 0.258, 6.644], [0.683, 7.931, 6.296], [0.767, 7.976, 7.926], [8.162, 5.257, 12.994], [5.648, 7.048, 6.55], [1.409, 3.101, 6.709], [9.48, 7.264, 14.057], [6.904, 7.275, 5.498], [2.798, 2.434, 12.369], [10.419, 0.6, 10.699], [8.52, 2.298, 8.171], [7.213, 2.837, 13.476], [8.694, 1.535, 18.95], [2.857, 6.079, 8.016], [1.922, 8.925, 10.16], [10.454, 7.699, 15.266], [8.086, 4.047, 14.036], [8.602, 9.836, 12.132], [0.329, 3.345, 10.648], [10.346, 3.455, 6.451], [1.143, 9.414, 5.762], [3.034, 8.916, 12.54], [9.989, 9.732, 11.353], [4.306, 6.373, 5.894], [8.108, 4.556, 6.95], [7.948, 8.412, 7.583], [8.141, 2.042, 5.698], [6.11, 10.2, 12.053], [7.502, 2.479, 9.527], [9.432, 6.709, 11.467], [1.644, 6.553, 12.715], [1.708, 8.142, 12.919], [8.178, 8.204, 5.962], [5.712, 0.04, 10.488], [1.36, 10.481, 8.167], [1.685, 6.778, 5.768], [2.531, 2.024, 10.798], [6.542, 9.405, 9.597], [1.387, 8.313, 14.646], [8.206, 0.493, 6.252], [6.148, 6.028, 7.699], [10.055, 2.793, 15.77], [6.993, 0.261, 7.347], [0.778, 6.232, 9.84], [7.222, 9.37, 12.836], [1.627, 2.932, 8.296], [8.802, 3.104, 6.775], [9.91, 8.666, 9.878], [5.395, 8.51, 7.28], [6.852, 3.969, 9.201], [8.444, 2.423, 10.789], [3.474, 6.706, 10.647], [9.749, 0.4, 6.766], [2.838, 5.842, 6.422], [1.756, 3.101, 9.888], [9.765, 6.867, 9.892], [0.404, 8.954, 12.395], [6.639, 9.308, 8.015], [1.596, 1.596, 6.076], [8.547, 6.79, 12.823], [2.412, 4.269, 6.136], [1.915, 1.486, 13.399], [6.259, 1.452, 9.832], [9.667, 7.594, 5.772], [8.064, 9.692, 5.257], [2.505, 6.046, 9.601], [0.899, 9.18, 9.017], [7.376, 5.182, 8.267], [8.591, 6.136, 9.035], [9.64, 3.673, 14.459], [2.561, 4.487, 10.057], [4.559, 6.6, 20.932], [4.229, 8.35, 22.743], [3.08, 10.1, 22.317], [7.038, 4.85, 22.696], [4.767, 6.255, 17.251], [9.482, 8.353, 22.74], [7.08, 10.104, 20.737], [5.128, 5.013, 13.486], [0.417, 1.35, 21.21], [3.669, 2.321, 17.886], [5.673, 4.849, 21.218], [4.175, 10.255, 10.357], [3.083, 3.1, 22.314], [1.786, 4.856, 22.693], [7.228, 7.716, 12.681], [7.086, 6.594, 20.735], [7.249, 4.576, 15.364], [3.158, 8.543, 16.006], [4.556, 3.1, 20.924], [4.555, 10.103, 20.932], [9.808, 6.604, 20.927], [1.784, 1.35, 22.683], [9.481, 4.856, 22.743], [3.69, 6.694, 18.965], [5.355, 8.088, 19.139], [8.336, 6.6, 22.32], [5.672, 1.352, 21.221], [9.479, 1.346, 22.738], [8.335, 3.101, 22.325], [3.953, 1.646, 15.318], [1.831, 3.104, 20.73], [5.332, 3.032, 14.17], [5.42, 6.02, 15.219], [7.087, 3.101, 20.738], [5.839, 0.914, 18.866], [9.807, 3.104, 20.934], [2.14, 10.284, 16.521], [2.008, 1.38, 15.339], [9.801, 10.1, 20.922], [7.04, 8.35, 22.688], [1.712, 3.09, 18.538], [1.831, 10.097, 20.73], [1.836, 6.6, 20.73], [5.191, 0.93, 16.873], [9.73, 7.348, 17.952], [4.226, 1.355, 22.742], [4.74, 4.041, 17.788], [3.083, 6.599, 22.318], [4.619, 4.226, 15.83], [8.605, 3.518, 18.877], [6.688, 6.864, 18.228], [0.274, 6.577, 16.377], [5.537, 5.297, 19.225], [3.921, 7.191, 14.777], [0.422, 4.854, 21.216], [6.698, 7.473, 16.203], [1.788, 8.352, 22.687], [10.155, 1.22, 15.398], [0.403, 8.402, 19.089], [8.335, 10.1, 22.319], [7.037, 1.354, 22.698], [7.607, 10.441, 18.77], [8.083, 8.403, 18.55], [4.228, 4.846, 22.737], [0.421, 8.354, 21.212], [5.669, 8.352, 21.218], [2.976, 4.811, 18.641], [0.978, 1.338, 19.023], [6.757, 3.609, 17.919], [0.119, 4.293, 18.98], [9.688, 8.773, 16.238], [7.14, 10.27, 16.829], [7.236, 9.622, 14.434], [2.384, 3.984, 12.667], [6.383, 2.146, 15.897], [8.446, 5.779, 18.331], [3.166, 9.326, 11.005], [6.485, 9.059, 15.834], [8.923, 3.158, 16.861], [9.888, 2.079, 10.757], [4.879, 9.548, 16.096], [8.707, 10.388, 15.533], [7.293, 3.344, 16.461], [1.603, 9.947, 18.608], [1.103, 2.997, 16.388], [3.531, 5.725, 12.432], [0.868, 4.959, 11.825], [2.781, 8.101, 17.904]]}, "structure_after_r2SCAN": {"cell_angstrom": [10.5, 10.5, 28.0], "elements": "O Si Si O O Si Si O O Si O O O O O O Si Si O O O O O Si O O O O O Si O O Si Si Si O O O O O Si O Si O O Si O Si O O O O O O Si Si Si O Si O Si O O O O O Si Si Si O O O O O Hf O O O O O Hf O Hf O Hf O O O O Hf O O O O O Hf O Hf Hf O Hf O O Hf Hf O O O O Hf O O Hf O O Hf Hf O Hf Hf O Hf Hf O O O Hf O O O O Hf O Hf O O Hf Hf O O O O O O O O O O Be Be O Be O Mg Be Mg O Mg Mg O", "tags": "1000100101101101111100110000111110100111001011001001100111001011001001112222122121212212112222211222212112121122122112121111112121122112221111111111111111111111", "positions_angstrom": [[4.279, 2.175, 12.625], [0.858, 0.258, 6.644], [0.683, 7.931, 6.296], [0.767, 7.976, 7.926], [8.042, 5.21, 12.856], [5.648, 7.048, 6.55], [1.409, 3.101, 6.709], [9.388, 7.159, 14.003], [6.904, 7.275, 5.498], [2.71, 2.372, 12.323], [10.367, 0.581, 10.664], [8.52, 2.298, 8.171], [7.08, 2.796, 13.437], [8.561, 1.573, 18.866], [2.857, 6.079, 8.016], [1.896, 8.905, 10.173], [10.363, 7.628, 15.194], [7.961, 4.027, 13.927], [8.543, 9.785, 12.072], [0.281, 3.319, 10.615], [10.346, 3.455, 6.451], [1.143, 9.414, 5.762], [2.973, 8.931, 12.539], [9.941, 9.714, 11.316], [4.306, 6.373, 5.894], [8.108, 4.556, 6.95], [7.948, 8.412, 7.583], [8.141, 2.042, 5.698], [6.048, 10.201, 12.013], [7.482, 2.475, 9.516], [9.392, 6.709, 11.425], [1.6, 6.531, 12.627], [1.652, 8.116, 12.858], [8.178, 8.204, 5.962], [5.666, 0.05, 10.45], [1.36, 10.481, 8.167], [1.685, 6.778, 5.768], [2.487, 2.002, 10.744], [6.525, 9.411, 9.595], [1.295, 8.236, 14.582], [8.206, 0.493, 6.252], [6.148, 6.028, 7.699], [9.919, 2.787, 15.668], [6.993, 0.261, 7.347], [0.752, 6.234, 9.811], [7.153, 9.344, 12.763], [1.627, 2.932, 8.296], [8.802, 3.104, 6.775], [9.894, 8.66, 9.852], [5.395, 8.51, 7.28], [6.852, 3.969, 9.201], [8.403, 2.396, 10.794], [3.47, 6.723, 10.609], [9.749, 0.4, 6.766], [2.838, 5.842, 6.422], [1.718, 3.106, 9.872], [9.749, 6.873, 9.857], [0.341, 8.945, 12.378], [6.639, 9.308, 8.015], [1.596, 1.596, 6.076], [8.459, 6.745, 12.741], [2.412, 4.269, 6.136], [1.79, 1.412, 13.302], [6.221, 1.46, 9.802], [9.667, 7.594, 5.772], [8.064, 9.692, 5.257], [2.479, 6.057, 9.589], [0.899, 9.18, 9.017], [7.376, 5.182, 8.267], [8.58, 6.136, 9.012], [9.516, 3.648, 14.346], [2.493, 4.506, 10.1], [4.42, 6.663, 20.805], [4.09, 8.412, 22.616], [2.942, 10.163, 22.19], [6.899, 4.913, 22.569], [4.663, 6.29, 17.127], [9.343, 8.416, 22.613], [6.942, 10.166, 20.61], [5.062, 4.999, 13.381], [0.278, 1.413, 21.083], [3.534, 2.357, 17.785], [5.534, 4.912, 21.091], [4.133, 10.25, 10.321], [2.944, 3.162, 22.187], [1.647, 4.918, 22.566], [7.148, 7.688, 12.616], [6.948, 6.657, 20.608], [7.149, 4.602, 15.257], [3.064, 8.547, 15.88], [4.418, 3.163, 20.797], [4.416, 10.165, 20.805], [9.669, 6.666, 20.8], [1.645, 1.413, 22.556], [9.342, 4.918, 22.616], [3.569, 6.72, 18.836], [5.237, 8.141, 19.018], [8.198, 6.663, 22.193], [5.533, 1.415, 21.094], [9.34, 1.409, 22.611], [8.196, 3.164, 22.198], [3.795, 1.682, 15.238], [1.692, 3.167, 20.603], [5.189, 3.044, 14.099], [5.325, 6.056, 15.099], [6.948, 3.163, 20.612], [5.702, 0.961, 18.753], [9.668, 3.167, 20.808], [2.043, 10.292, 16.401], [1.864, 1.382, 15.233], [9.662, 10.163, 20.795], [6.901, 8.412, 22.562], [1.59, 3.145, 18.404], [1.692, 10.16, 20.603], [1.697, 6.662, 20.603], [5.024, 0.949, 16.784], [9.628, 7.356, 17.876], [4.087, 1.417, 22.616], [4.625, 4.071, 17.659], [2.944, 6.662, 22.191], [4.467, 4.29, 15.711], [8.483, 3.57, 18.759], [6.57, 6.912, 18.115], [0.172, 6.531, 16.332], [5.374, 5.356, 19.108], [3.843, 7.211, 14.644], [0.283, 4.917, 21.089], [6.588, 7.515, 16.099], [1.649, 8.415, 22.56], [10.026, 1.208, 15.321], [0.287, 8.465, 18.978], [8.196, 10.162, 22.192], [6.898, 1.417, 22.571], [7.476, 10.487, 18.648], [7.978, 8.444, 18.44], [4.089, 4.909, 22.61], [0.282, 8.416, 21.085], [5.53, 8.414, 21.091], [2.851, 4.848, 18.505], [0.85, 1.393, 18.895], [6.65, 3.715, 17.826], [0.0, 4.36, 18.865], [9.603, 8.737, 16.139], [7.021, 10.315, 16.712], [7.152, 9.601, 14.355], [2.309, 3.919, 12.664], [6.191, 2.228, 15.883], [8.314, 5.812, 18.249], [3.144, 9.322, 11.0], [6.368, 9.097, 15.724], [8.785, 3.153, 16.753], [9.845, 2.055, 10.728], [4.769, 9.571, 15.976], [8.625, 10.337, 15.442], [7.167, 3.397, 16.373], [1.478, 9.996, 18.468], [0.961, 3.014, 16.279], [3.482, 5.684, 12.336], [0.814, 4.925, 11.789], [2.672, 8.124, 17.776]]}, "run_times": ["melt and quench of 2 cells with the learned potential PET-MAD, 64 runs (160 atoms): 2,148 to 7,943 s each on 4 vCPUs (AMD EPYC, Intel Xeon).", "r²SCAN relaxation, 126 runs (160 atoms): 101 to 791 s each on 16 vCPUs (AMD EPYC, Intel Xeon).", "HSE06 single point, 4 runs (160 atoms): 426 to 880 s each on 16 vCPUs (AMD EPYC, Intel Xeon)."]}